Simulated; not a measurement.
{"formula": "Tb3CuSiS7", "space_group": "P6_3", "property": "elastic stiffness", "method": {"name": "r²SCAN, from the stresses under strains of about 1% with the atoms relaxed, at 0 K", "program": "our DFT code", "known_error": "In our tests of r²SCAN on semiconductors and insulators without moments, the bulk modulus was typically 6% from the measured one (167 crystals), and the shear modulus 4%, mostly too high (57)."}, "notes": ["The constants are the independent ones, in Voigt's notation, with x along a and y in the plane of a and b.", "The first three moduli are a polycrystal's, as Hill's means of Reuss's and Voigt's bounds, and they give the sound speeds and the Debye temperature. The hydrostatic bulk modulus is a single crystal's, in the limit of zero pressure. The minimum conductivity is Cahill's estimate of what vibrations alone would carry in the same solid fully disordered, at high temperature, and isn't the crystal's.", "An elastically stable crystal can still have unstable vibrations.", "With 4f held in the core, any softening from those electrons' order or their response to a strain is left out. In our tests on 19 such crystals of trivalent lanthanides, eight of them elements, the bulk modulus was typically 4% from the measured one.", "The remaining notes are on the crystal's structure and ground state.", "Tb is calculated as trivalent, with its 4f electrons held in the core, so their moment and levels are left out. Its PAW file is pslibrary's, regenerated with an added f projector that was set by agreement with VASP.", "r²SCAN puts Cu's and Ag's filled d levels too high, so such a compound's gap is typically 0.6 to 1.1 eV too narrow, and can close."], "structure": {"cell": {"a": 9.91, "c": 5.696}, "sites": [["Tb", "6c", 0.128, 0.3572, 0], ["Cu", "2a", 0, 0, 0.4608], ["Si", "2b", "1/3", "2/3", 0.589], ["S", "2b", "1/3", "2/3", 0.2205], ["S", "6c", 0.0928, 0.256, 0.4751], ["S", "6c", 0.1076, 0.5842, 0.7367]], "relaxed_in": "r²SCAN", "starting_structure": "a calculated one from the Materials Project"}, "values": {"bulk_modulus_GPa": 75.8, "shear_modulus_GPa": 39.6, "young_modulus_GPa": 101, "poisson_ratio": 0.28, "elastically_stable": true, "elastic_constants_GPa": {"C11": 137, "C12": 43.9, "C13": 55.7, "C33": 101, "C44": 41.1}, "density_g_per_cm3": 5.44, "hydrostatic_bulk_modulus_GPa": 75.4, "bulk_modulus_bounds_GPa": [75.4, 76.2], "shear_modulus_bounds_GPa": [38.6, 40.5], "universal_anisotropy_index": 0.25, "bulk_over_shear_modulus": 1.92, "young_moduli_along_x_y_z_GPa": [105, 105, 66.5], "linear_compressibilities_along_x_y_z_per_TPa": [3.73, 3.73, 5.8], "longitudinal_sound_speed_km_per_s": 4.86, "transverse_sound_speed_km_per_s": 2.7, "mean_sound_speed_km_per_s": 3.0, "debye_temperature_K": 329, "minimum_lattice_thermal_conductivity_W_per_m_K": 0.77}, "measured": ["Measured: density 5.493 g/cm³ (hexagonal, calculated from X-ray cell)."], "ground_state": {"method": "r²SCAN", "program": "our DFT code", "energy_above_hull_meV_per_atom": 0, "magnetic_order_without_4f_moments": "none"}, "run_times": {"this_property": ["Our DFT code, r²SCAN relaxation in a fixed cell for the elastic constants, 5 runs (24 atoms, 45 k-points): from 24 s (3 steps) to 83 s (5 steps) on 16 vCPUs (AMD EPYC), summing to 3.8 min."]}}